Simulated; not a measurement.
{"formula": "Sr2Ag2SeSF2", "space_group": "P4mm", "property": "band gap", "method": {"name": "HSE06, without phonons or spin–orbit coupling, but for the values that name the coupling", "program": "dft", "known_error": "In our tests on 80 compounds of Cu or Ag, HSE06 missed the measured gap by 0.35 eV on average, and was usually too narrow."}, "values": {"band_gap_eV": 2.15, "gap_type": "direct", "valence_top_at": "Γ", "conduction_bottom_at": "Γ", "least_direct_gap_eV": 2.15, "band_gap_with_spin_orbit_eV": 2.1}, "structure": {"cell": {"a": 4.113, "c": 9.226}, "sites": [["Ag", "2c", 0.5, 0, 0], ["Sr", "1a", 0, 0, 0.3355], ["Sr", "1b", 0.5, 0.5, 0.6381], ["Se", "1a", 0, 0, 0.7975], ["S", "1b", 0.5, 0.5, 0.1881], ["F", "2c", 0.5, 0, 0.4876]], "relaxed_in": "r²SCAN", "starting_structure": "a calculated one from the Open Quantum Materials Database"}, "ground_state": {"method": "r²SCAN", "program": "dft", "energy_above_hull_meV_per_atom": 1, "band_gap_eV": 1.6, "magnetic_order": "none"}, "notes_on_the_results": {"notes": ["The gap with spin–orbit coupling is HSE06's, less the 0.05 eV that the coupling takes from the gap in r²SCAN on this structure."]}, "run_times": {"this_property": ["HSE06 single point (8 atoms, 64 k-points): 11 s on 16 vCPUs (AMD EPYC).", "r²SCAN+SOC single point with band energies (8 atoms, 64 k-points, with a search for the band edges over many further k-points): 24 s on 16 vCPUs (AMD EPYC).", "Together these used 9.3 vCPU-minutes.", "Of these, the runs added for a study of the band edges with spin–orbit coupling (methods run: r²SCAN+SOC) used 6.4 vCPU-minutes.", "A calculation may also rest on runs that weren't added for it."]}}